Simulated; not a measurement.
{"molecule": "BF2(NH2)", "what": "The cross section and rate for the ionisation of aminodifluoroborane by electrons, with its polarisability, in the gas", "formula": "H2BF2N", "ligands": {"NH2": "amido"}, "about": "Each species is calculated as one molecule in vacuum, in its lowest form found. Molecules are chosen to fill series, and some have never been made.", "series": ["The ions of MF2(NH2), in the gas", "The ions of B(NH2)X2, in the gas", "The ions of BF2X, in the gas", "The ions of BFₙ(NH2), in the gas", "The ions of BF₃₋ₙ(NH2)ₙ, in the gas"], "method": {"structure": "The lowest form found of the neutral, a singlet, from starts that the learned potential OrbMol-v2 proposed. It was relaxed in ωB97X-D3(BJ), in PySCF.", "cross_section": "The binary-encounter-Bethe (BEB) model of Kim and Rudd (Phys. Rev. A 50, 3954), a formula with no fitted constant, on the binding and kinetic energies of Hartree–Fock orbitals from PySCF 2.15.1. Those are in def2-TZVP. The level with the largest share (99%) of the orbital that ωB97X-D3(BJ)'s ion lacks is moved to ωB97M-V's vertical ionisation energy, as is any that lies above that, and the others keep Hartree–Fock's energies, which are often too deep. The rates depend strongly on those levels, so they're rougher than the peak. It's the total over all the ions that a collision gives, but leaves out excitation followed by autoionisation. Orbitals of like energies are listed together.", "on_G₀W₀'s_levels": "The same sum, on ωB97X-D3(BJ)'s orbitals in that basis, with their binding energies from PySCF's G₀W₀ (density-fitted, by analytic continuation), and with no level moved. Each estimates a band of the photoelectron spectrum, without spin–orbit coupling, though beyond about 20 eV a real band often breaks up into satellites. Levels that DFT puts deeper than 40 eV only keep DFT's energies, and are marked so. A level's make-up is Löwdin's, in the free atoms' orbitals.", "dipole_and_polarisability": "ωB97M-V without its VV10 term, in PySCF, with all electrons in x2c-TZVPPall and diffuse functions. The polarisability is the electronic part alone, from the dipole in small static fields."}, "checks_against_measurements": ["On 13 measured peak cross sections of main-group molecules (etchants, CO2 and halides of Si, Ga, Ge and Sn), BEB on Hartree–Fock's levels is off by a mean of 1.54 Å² (20.6%), and it misses the limits that were set beforehand (20% in values, 50% in their differences, and 85% of those with the right sign). Its mean signed error is -9.8%, and its largest is 3.71 Å². Its differences between related molecules are 38% off, and 10 of the 11 that are clearly not zero have the right sign. On those 13, BEB on G₀W₀'s levels is off by 22.7%, and misses the limits too. On 7 more (alcohols, oxides of nitrogen and C2H2), which are too few to judge, the two are off by 12.5% and 20.6%, or 16.1% and 19.5% with a rough value for SiMe4.", "The rates, and the cross sections away from the peak, aren't checked.", "On 240 measured photoelectron bands up to 20 eV, of 50 small closed-shell molecules with no metal (matched in order), G₀W₀ is off by a mean of 0.24 eV (1.6%) and at most 1.0 eV, which passes the limit of 3% that was set beforehand. On 58 measured first bands of closed shells, many with heavy atoms, G₀W₀ is off by a mean of 0.15 eV (1.3%) and at most 0.5 eV, which passes the limit of 3% that was set beforehand. Radicals' aren't checked.", "On 16 measured polarisabilities (of hydrides, halides, three metallocenes and OsO4), ωB97M-V is off by a mean of 0.31 Å³ (3.6%), which passes the limit of 6% that was set beforehand, as do its trends. It had no case like this one, so this counts as unchecked."], "vertical_ionisation_energy_eV": {"ωB97M-V": 11.49, "PBE0-D3(BJ)": 11.4, "r²SCAN-D4": 11.26, "B2GP-PLYP-D3(BJ)": 11.48, "CCSD(T)": 11.56}, "Hartree–Fock_orbitals_[binding_eV,kinetic_eV,electrons]": [[12.4, 43.2, 2, "moved to the ionisation energy"], [17.0, 70.0, 2], [17.2, 86.1, 2], [17.6, 85.5, 2], [18.5, 52.6, 2], [19.1, 73.9, 2], [20.1, 60.7, 2], [20.6, 68.8, 2], [21.9, 76.0, 2], [32.2, 51.5, 2], [43.8, 102.9, 4], [209.7, 296.7, 2], [423.6, 601.7, 2], [715.6, 1013.3, 4]], "BEB_cross_section_Å²": {"12 eV": 0.0392, "15 eV": 0.282, "20 eV": 0.839, "30 eV": 2.56, "50 eV": 4.47, "70 eV": 5.24, "100 eV": 5.55, "200 eV": 4.97, "500 eV": 3.22, "1000 eV": 2.03}, "its_peak": {"eV": 105, "Å²": 5.56}, "BEB_rate_coefficient_for_Maxwellian_electrons_m³_per_s": {"kT = 2 eV": {"value": 4e-17, "with_the_methods'_highest_and_lowest_ionisation_energies": [3.8e-17, 4.5e-17]}, "kT = 3 eV": {"value": 4.1e-16, "with_the_methods'_highest_and_lowest_ionisation_energies": [4e-16, 4.5e-16]}, "kT = 5 eV": {"value": 3.6e-15, "with_the_methods'_highest_and_lowest_ionisation_energies": [3.5e-15, 3.7e-15]}, "kT = 10 eV": {"value": 2.5e-14, "with_the_methods'_highest_and_lowest_ionisation_energies": [2.5e-14, 2.6e-14]}}, "on_G₀W₀'s_levels": {"G₀W₀_levels_[binding_eV,kinetic_eV,electrons,make-up]": [[11.6, 46.6, 2, "84% N 2p"], [15.2, 90.4, 2, "97% F 2p"], [15.4, 78.5, 2, "73% F 2p, 20% N 2p"], [15.7, 87.2, 2, "100% F 2p"], [17.3, 67.7, 4, "66% F 2p"], [18.3, 58.1, 2, "45% F 2p, 34% N 2p"], [19.0, 55.7, 2, "40% F 2p, 36% N 2p"], [19.9, 73.1, 2, "61% F 2p"], [28.4, 52.5, 2, "60% N 2s, 22% H 1s"], [37.5, 106.2, 2, "84% F 2s"], [38.3, 100.4, 2, "80% F 2s"], [188.9, 296.2, 2, "99% B 1s", "DFT's"], [392.3, 601.3, 2, "100% N 1s", "DFT's"], [673.8, 1012.8, 4, "100% F 1s", "DFT's"]], "BEB_cross_section_Å²": {"12 eV": 0.0266, "15 eV": 0.252, "20 eV": 1.1, "30 eV": 3.08, "50 eV": 5.17, "70 eV": 5.98, "100 eV": 6.28, "200 eV": 5.56, "500 eV": 3.58, "1000 eV": 2.25}, "its_peak": {"eV": 102, "Å²": 6.28}, "BEB_rate_coefficient_for_Maxwellian_electrons_m³_per_s": {"kT = 2 eV": 4.1e-17, "kT = 3 eV": 4.7e-16, "kT = 5 eV": 4.2e-15, "kT = 10 eV": 3e-14}, "agreement": "Its first level, at 11.62 eV, is 1% above ωB97M-V's vertical ionisation energy. Its peak is 13% above that on Hartree–Fock's levels, and its rate at kT = 3 eV is 13% above theirs."}, "in_ωB97M-V": {"dipole_moment_D": 2.68, "mean_polarisability_Å³": 3.68}, "atoms_in_ωB97X-D3(BJ)_Å": "B 0.000 0.000 0.000; F -1.099 -0.435 0.625; F 1.161 -0.583 0.314; N -0.063 1.027 -0.945; H -0.927 1.476 -1.195; H 0.751 1.368 -1.424", "run_times": ["ωB97X-D3(BJ) relaxations of a neutral species, with its vibrations, and its single points in four functionals and with spin–orbit coupling, and its ions at that structure, its Hartree–Fock orbitals and its dipole in small fields, in PySCF (6 atoms): 97 s on 4 vCPUs (AMD EPYC).", "ωB97X-D3(BJ) single points of a neutral and its cation, with the neutral's Hartree–Fock orbitals and G0W0 levels, in PySCF (6 atoms): 16 s on 4 vCPUs (AMD EPYC)."]}